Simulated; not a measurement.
{"formula": "MnInBrCl2", "space_group": "P2_1/m", "property": "magnetocrystalline anisotropy and orbital moments", "method": {"name": "r²SCAN with spin–orbit coupling, in the projected form, by second variation", "program": "dft", "known_error": "On insulators with first-row d³ or high-spin d⁵ ions in our tests, it missed the measured anisotropy by up to 0.35 meV per magnetic atom. On eight of those in the DFT code, second variation missed by up to 0.13 meV, which was half of that crystal's measured value, and gave the wrong sign for one with a tiny anisotropy. r²SCAN has no unique form for spins that can tilt. On 60 random magnets with small cells, in the DFT code but with older PAW data and coarser k-meshes, the spin–orbit part in its multicollinear form, which we trust less, differed from the projected form's by a median of 21%, and had the other sign for 6. In the projected form, second variation came within 10% of self-consistent runs for 56 of the 58 of those that had both."}, "notes": ["In the calculated order, spins are opposed in half of the Mn–Mn pairs at 3.84 Å and in all at 5.10 Å. The real crystal's pattern can be another.", "The anisotropy is for 0 K, and includes the dipolar energy. We haven't tested the orbital moments against measurements.", "An element's sites are numbered as they come in the structure.", "The remaining notes are on the crystal's structure and ground state.", "In our tests on five chlorides and bromides, the gap in r²SCAN with a U was up to 1.5 eV too narrow.", "r²SCAN+U+rVV10 can choose the wrong magnetic order, or give one to a crystal that really has none."], "caution": "The crystal's structure or ground state is in some doubt; see the notes after the results.", "structure": {"cell": {"a": 7.991, "b": 5.1, "c": 7.369, "beta": 108.1}, "sites": [["Mn", "2e", 0.048, 0.25, 0.2048], ["In", "2e", 0.4557, 0.25, 0.7714], ["Br", "2e", 0.7997, 0.25, 0.3416], ["Cl", "2e", 0.3571, 0.25, 0.3577], ["Cl", "2e", 0.9627, 0.25, 0.8532]], "relaxed_in": "r²SCAN+U+rVV10 (U = 1.7 eV on Mn)", "starting_structure": "a calculated one from the Alexandria database"}, "values": {"anisotropy_constant_MJ_per_m3": 0.095, "anisotropy_energy_meV_per_magnetic_atom": 0.085, "easy_axis": "[−0.18 1 −0.36]", "hard_axis": "[1 −0.09 −0.44]", "direction_is_clear_of_the_known_error": false, "orbital_moments_μB": {"spins along [−0.18 1 −0.36]": {"Mn": 0.01}, "spins along [0.61 0.75 1]": {"Mn": 0.009}}}, "ground_state": {"method": "r²SCAN+U+rVV10", "program": "dft", "energy_above_hull_meV_per_atom": 71, "magnetic_order": "antiferromagnetic"}, "notes_on_the_results": {"notes": ["Spin–orbit coupling is added to the collinear state by second variation. In r²SCAN the spin moments within atomic spheres are Mn ±4.31, Cl1 ±0.03, Cl2 ±0.03 μB. This calculation leaves out the U, so its moments and gap differ from the ground state's. Without spin–orbit coupling, and on a rough k-mesh, the gap is about 3.3 eV.", "The easiest direction comes out as [−0.18 1 −0.36]. Spins along [0.61 0.75 1] cost 0.085 meV per magnetic atom more, and along [1 −0.09 −0.44], the hardest, 0.329. The barrier between the first two is K = 0.095 MJ/m³. In our tests on insulators semilocal functionals have missed by as much as this K, so which direction is easiest is in some doubt. The order has less symmetry than the crystal, and these directions are for one of its domains.", "In meV per magnetic atom, the energy along [0.61 0.75 1] less that along [−0.18 1 −0.36] is made of +0.043 from spin–orbit coupling in second variation and +0.042 from the dipolar fields between the atoms (without a sample's shape). Half the change in each element's spin–orbit energy is Mn +0.039, In −0.001, Br +0.002, Cl +0.003. That splits what two elements cause together equally between them, and would add up to the first part if second order were exact.", "Orbital moments are means over a site's atoms, projected on orthogonalised (Löwdin) atomic orbitals, in second variation, and positive where parallel to the atom's spin.", "The dipolar part is summed over the spin density of the run without spin–orbit coupling. It leaves out each atom's field on itself, taking an atom to be all the points that lie nearest to it. With touching spheres as the atoms, it would be +0.041 meV per magnetic atom, in place of +0.042.", "In its projected form, r²SCAN sees the spin density only along the direction that is being tested, so a tilt of the spins away from that direction has no exchange field.", "The finest k-mesh has 216 points, with a smearing of 0.05 eV. The directions are compared by their free energies at that smearing. The PAW data and the cutoff, of 528 eV, are the defaults of the DFT code.", "The remaining notes are on the crystal's structure and ground state.", "The crystal's relaxation moved far from the starting structure."]}, "run_times": {"this_property": ["r²SCAN single point (20 atoms, 3×3×3 k-mesh, spin-polarised): 18 s on 8 vCPUs (Intel Xeon).", "NumPy and SciPy, dipolar sum over the spin density: 14 s on 8 vCPUs (Intel Xeon).", "r²SCAN single point with force-theorem magnetic anisotropy, continued from the converged state (20 atoms, 3×3×3 k-mesh, 6×6×6 k-mesh for the non-self-consistent bands, spin-polarised): 3.9 min on 8 vCPUs (Intel Xeon).", "Together these used 35 vCPU-minutes."]}}